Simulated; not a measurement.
{"formula": "K2AgRhCl6", "space_group": "P-3m1", "property": "effective masses", "method": {"name": "r²SCAN+rVV10 without spin–orbit coupling or phonons, as the bare bands' conductivity masses, averaged over each edge's carriers at 300 K", "program": "The DFT code and BoltzTraP2 26.3.1"}, "notes": ["A carrier's mass is the harmonic mean over directions.", "The distance to the next band is the least at one k-point, among the states within 0.1 eV of the edge.", "The remaining notes are on the crystal's structure and ground state.", "r²SCAN+rVV10 puts Cu's and Ag's filled d levels too high, so such a compound's gap is typically 1 to 2 eV too narrow, and can close."], "caution": "Some of these results are doubtful; see the notes after them.", "values": {"electron_mass_mₑ": 1.4, "electron_masses_by_direction_mₑ": {"in the ab plane": 1.0, "along c": 6.3}, "electron_density_of_states_mass_mₑ": 3.4, "effective_density_of_conduction_states_at_300_K_per_cm3": 1.6e+20, "conduction_bottom_at": "L", "distance_to_the_next_conduction_band_eV": 0.38, "hole_mass_mₑ": 3.0, "hole_masses_by_direction_mₑ": {"in the ab plane": 4.9, "along c": 1.7}, "hole_density_of_states_mass_mₑ": 5.7, "effective_density_of_valence_states_at_300_K_per_cm3": 3.4e+20, "valence_top_at": "M", "distance_to_the_next_valence_band_eV": 0.05}, "structure": {"cell": {"a": 6.8, "c": 6.552}, "sites": [["K", "2d", "1/3", "2/3", 0.3185], ["Ag", "1a", 0, 0, 0], ["Rh", "1b", 0, 0, 0.5], ["Cl", "6i", 0.1634, 0.8366, 0.7081]], "relaxed_in": "r²SCAN+rVV10", "starting_structure": "a calculated one, made by putting other elements into a structure from the Materials Project or the Crystallography Open Database and relaxing it with the learned potential PET-OMat"}, "ground_state": {"method": "r²SCAN+rVV10", "program": "dft", "energy_above_hull_meV_per_atom": 29, "magnetic_order": "none"}, "notes_on_the_results": {"notes": ["The gap of these bands, 1.58 eV, is well under HSE06's with spin–orbit coupling, 2.82, but HSE06 can overstate the gaps of such compounds, so either may be the nearer."], "on_the_method": {"known_error": "We have no test on bands as narrow as its holes', whose masses depend strongly on the functional, and whose real carriers often hop as small polarons."}}, "run_times": {"this_property": ["r²SCAN+rVV10 single point with band energies, 2 runs (10 atoms, 48 k-points): 9 s (bands at 13 k-points) and 11 s (bands at 27 k-points) on 4 vCPUs.", "r²SCAN+rVV10 single point with band energies, 4 runs (10 atoms, 48 k-points): from 10 s (bands at 169 k-points) to 11 s (bands at 320 k-points) on 16 vCPUs (AMD EPYC), summing to 41 s.", "BoltzTraP2, band interpolation and Boltzmann transport (10 atoms, 4 bands, 430 irreducible k-points): 10 s on 4 vCPUs (Intel Xeon).", "Together these used 13 vCPU-minutes."]}}